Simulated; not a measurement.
{"formula": "Ca6PtTe2", "space_group": "P-62m", "property": "electric field gradients and quadrupole couplings", "method": {"name": "r²SCAN+rVV10", "program": "dft", "known_error": "These runs use the DFT code's usual PAW data, as the ground state did."}, "notes": ["The gradients are for atoms at rest. Vzz is the tensor's principal value of largest size. A coupling is the size of eQVzz/h, for the isotope's tabulated quadrupole moment Q (Stone, IAEA, INDC(NDS)-0833, 2021). A site's number counts its element's sites in the structure's order.", "Spin–orbit coupling is left out, which can move the gradients at and beside Pt and Te. In our tests it moved some heavy elements' by next to nothing, and Bi's in Bi₂Se₃ by over half.", "We haven't compared a gradient at Pt with measurement, so the known error doesn't cover it."], "caution": "Some of these results are doubtful; see the notes after them.", "values": {"sites": {"Ca1": {"Vzz_1e21_V_per_m2": -2.5, "asymmetry": 0.14, "isotope": "43Ca", "quadrupole_coupling_size_MHz": 2.47, "highest_NQR_line_MHz": 0.528}, "Ca2": {"Vzz_1e21_V_per_m2": 2.87, "asymmetry": 0.99, "isotope": "43Ca", "quadrupole_coupling_size_MHz": 2.83, "highest_NQR_line_MHz": 0.542}, "Pt": {"Vzz_1e21_V_per_m2": 19.2, "asymmetry": 0.1, "Vzz_axis": "along c"}, "Te": {"Vzz_1e21_V_per_m2": -3.75, "asymmetry": 0.14}}}, "structure": {"cell": {"a": 8.343, "c": 4.422}, "sites": [["Ca", "3f", 0.3873, 0, 0], ["Ca", "3g", 0.7605, 0, 0.5], ["Pt", "1a", 0, 0, 0], ["Te", "2d", "1/3", "2/3", 0.5]], "relaxed_in": "r²SCAN+rVV10", "starting_structure": "a calculated one from the Alexandria database"}, "ground_state": {"method": "r²SCAN+rVV10", "program": "dft", "energy_above_hull_meV_per_atom": 104, "magnetic_order": "antiferromagnetic"}, "notes_on_the_results": {"notes": ["By Löwdin's projections in the DFT code, Pt's d orbitals hold 9.10 electrons, and dxy + dx²−y² − (dxz + dyz)/2 − dz² is −0.01, with z along the axis of Vzz. These counts move charge from anions to cations, so they compare only between sites with like neighbours, and to about 0.03 electron. A positive imbalance makes Vzz more positive, but uneven p orbitals, which aren't counted, often outweigh it.", "The gradient at Pt is what is left of large parts that cancel.", "At Ca1, Ca2 and Te, a coarser mesh of k-points may change the gradient by up to a quarter, or by 0.04 × 10²¹ V/m² where it is small.", "The gradients are those of the magnetic state, whose order, uneven filling of the orbitals or slight distortion can give a site a gradient or an asymmetry that the structure's symmetry forbids. Where it makes a site's atoms differ, the largest is given. Vzz runs from −2.50 to −2.39 at Ca1 and from +2.77 to +2.87 at Ca2. An NQR line leaves out the hyperfine field of that order, which would split it.", "Where the asymmetry is near 1, Vzz's sign and axis say little.", "The remaining notes are on the crystal's structure and ground state.", "Only some starts reach its moments, and DFT often gives such a metal moments that the real one lacks, so this one's may not be real.", "In its magnetic order, a distortion shifts atoms by up to 0.03 Å, which is averaged out in the structure that is given."]}, "run_times": {"this_property": ["r²SCAN+rVV10 single point with electric field gradients (18 atoms, 396 k-points, spin-polarised): 3.0 min on 16 vCPUs (Intel Xeon).", "r²SCAN+rVV10 single point with electric field gradients on a coarser k-mesh as a check (18 atoms, 180 k-points, spin-polarised): 6.1 min on 16 vCPUs (Intel Xeon).", "r²SCAN+rVV10 single point (18 atoms, 198 k-points, spin-polarised): 3.1 min on 16 vCPUs (AMD EPYC).", "Together these used 3.3 vCPU-hours."]}}